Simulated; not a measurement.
{"formula": "MnPt8", "space_group": "I4/mmm", "property": "surface energy and work function", "of": {"face": "(1 0 0)", "terminations": ["half a plane of Pt, with 3 Pt at 1.40 Å beneath it as cut", "half a plane of Pt, with MnPt2 at 1.38 Å beneath it as cut"]}, "method": {"name": "r²SCAN on a slab", "program": "dft", "known_error": "In our r²SCAN tests on four faces of Fe and Ni, work functions were 0.25 to 1.0 eV too low, and Fe's mean surface energy matched measurement; other magnets' are untested."}, "notes": ["The slab was started in the crystal's magnetic order, and no other was tried at the face.", "The surface stress is rough: in our test on one face of a metal, it went from 0.8 to 1.9 N/m with the mesh and the thickness.", "The moments are sizes, for each element's outermost atoms, however deep those lie. Each is within a sphere whose radius is about 0.4 of its atom's shortest bond, so a change in that bond at the face changes the value by that alone.", "The cut leaves half of one plane on each side, and a face that ends in a whole plane can have very different values.", "The cut breaks 44.3 Pt–Pt (2.73 to 2.84 Å) and 10.7 Mn–Pt (2.75 Å) bonds per nm², for the two new faces together.", "The slab's two sides differ, so its energy and stress are their means, and any pair of numbers is in the order of the terminations.", "The slab is bare and stoichiometric. A learned potential (PET-OMat) chose its cut and starting positions, from which r²SCAN relaxed it, with its middle held. A reconstruction may have been missed, and no other thickness was tried.", "The values leave out spin–orbit coupling.", "The remaining notes are on the crystal's structure and ground state.", "r²SCAN can give a metal moments that are too large, or that the real one lacks, and can choose the wrong order."], "values": {"mean_surface_energy_J_per_m2": 2.04, "work_function_eV": [5.44, 5.08], "mean_tensile_surface_stress_averaged_over_directions_N_per_m": 2.9, "outer_atoms_move_out_from_slab_middle_A": [{"Pt": -0.23}, {"Pt": -0.16}], "moment_within_spheres_of_topmost_atoms_μB": [{"Mn": 4.03}, {"Mn": 4.19}], "their_moment_within_spheres_in_the_crystal_μB": [{"Mn": 4.06}, {"Mn": 4.06}]}, "structure": {"cell": {"a": 8.333, "c": 3.925}, "sites": [["Mn", "2a", 0, 0, 0], ["Pt", "8h", 0.3365, 0.3365, 0], ["Pt", "8i", 0.3299, 0, 0]], "relaxed_in": "r²SCAN", "starting_structure": "a calculated one, made by putting other elements into a structure from the Materials Project or the Crystallography Open Database and relaxing it with the learned potential PET-OMat", "slab": {"atoms": 54, "thickness_A": 12.5, "surface_cell": {"a": 7.85, "b": 8.33, "gamma": 90.0}}}, "ground_state": {"method": "r²SCAN", "program": "dft", "energy_above_hull_meV_per_atom": 0, "magnetic_order": "ferromagnetic"}, "notes_on_the_results": {"notes": ["Another cut of this face gives 2.11 J/m², as the mean of its two sides."]}, "run_times": {"this_property": ["The learned potential PET-OMat, first guess at the structure, which DFT may not use (9 atoms): 9 s on 4 vCPUs (AMD EPYC).", "The learned potential PET-OMat, screening and relaxations of candidate slabs, 3 runs (at most 96 atoms): from 30 s (1 face) to 2.9 min (12 faces) on 16 vCPUs, summing to 4.8 min.", "r²SCAN relaxation in a fixed cell (45 atoms, 25 k-points, spin-polarised, cell with vacuum, 4 steps): 4.6 min on 16 vCPUs (Intel Xeon).", "r²SCAN single point (45 atoms, 49 k-points, spin-polarised, cell with vacuum): 2.4 min on 16 vCPUs (AMD EPYC).", "r²SCAN single point, 2 runs (9 atoms, spin-polarised): 3.3 min (1,421 k-points) and 7.0 min (2,156 k-points) on 4 vCPUs (Intel Xeon Platinum 8259CL).", "r²SCAN relaxation in a fixed cell, 3 runs (spin-polarised, cell with vacuum): from 45 s (18 atoms, 60 k-points, 4 steps) to 7.3 min (54 atoms, 25 k-points, 6 steps) on 16 vCPUs (AMD EPYC), summing to 9.6 min.", "r²SCAN single point, 5 runs (spin-polarised): from 62 s (18 atoms, 196 k-points, cell with vacuum) to 4.5 min (54 atoms, 49 k-points, cell with vacuum) on 16 vCPUs (AMD EPYC), summing to 11 min.", "Together these used 9.4 vCPU-hours.", "These runs were for 4 cuts of its faces together."]}}